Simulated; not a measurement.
{"formula": "Pd2Cu2Sb", "space_group": "R-3m", "property": "Mössbauer parameters", "of": {"nucleus": "121Sb"}, "method": {"name": "r²SCAN", "program": "dft", "known_error": "In our tests its isomer shifts missed 16 measured ones by 0.5 mm/s on average, and its quadrupole couplings missed 83 measured ones of various elements, three of them Sb's, by 10% in the median."}, "notes": ["The parameters are for atoms at rest. Velocities are for the γ ray of 37.13 keV. The coupling is eQVzz, for the ground level's tabulated quadrupole moment Q of −543 mb (Stone, IAEA, INDC(NDS)-0833, 2021).", "The isomer shift is against InSb, from the density at the nucleus by a straight line that is fitted to the measured shifts of 16 sites. In our tests that line put InSb itself at +0.47 mm/s, and not at zero. How well it ranks similar crystals hasn't been tested.", "Spin–orbit coupling is left out, which can move the gradients at and beside Sb. In our tests it moved some heavy elements' by next to nothing, and Bi's in Bi₂Se₃ by over half."], "values": {"sites": {"Sb": {"isomer_shift_mm_per_s": 1.4, "quadrupole_coupling_mm_per_s": -3.21, "Vzz_1e21_V_per_m2": 7.31, "asymmetry": 0, "Vzz_axis": "along c (towards a neighbouring Cu)"}}}, "structure": {"cell": {"a": 4.327, "c": 13.865}, "sites": [["Pd", "6c", 0, 0, 0.3999], ["Cu", "6c", 0, 0, 0.19], ["Sb", "3a", 0, 0, 0]], "relaxed_in": "r²SCAN", "starting_structure": "a calculated one from the Alexandria database"}, "ground_state": {"method": "r²SCAN", "program": "dft", "energy_above_hull_meV_per_atom": 88, "magnetic_order": "none"}, "notes_on_the_results": {"notes": ["By Löwdin's projections, Sb's valence shell holds 1.60 s and 3.53 p electrons, of which the p orbital along the axis of Vzz holds 1.16 electrons, and the two across it 1.18 each on average. These counts move charge from anions to cations, so they compare only between sites with like neighbours, and to about 0.03 electron. In our tests an imbalance of under 0.2 electron followed the gradient poorly. In a few test crystals an s electron was worth about −19 mm/s of shift, and a p electron +1."]}, "run_times": {"this_property": ["r²SCAN single point with electric field gradients (5 atoms, 5,600 k-points): 13 s on 16 vCPUs (AMD EPYC).", "r²SCAN single point with electric field gradients (5 atoms, 2,700 k-points): 22 s on 4 vCPUs (AMD EPYC).", "r²SCAN single point (5 atoms, 1,600 k-points): 19 s on 4 vCPUs (AMD EPYC).", "Together these used 6.2 vCPU-minutes."]}}